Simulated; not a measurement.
{"formula": "AuSn2", "space_group": "Pnnm", "property": "Mössbauer parameters", "of": {"nucleus": "119Sn"}, "method": {"name": "r²SCAN", "program": "dft", "known_error": "In our tests its isomer shifts missed 27 measured ones by 0.12 mm/s on average, and its splittings were typically a quarter off, and too large for tin(II)."}, "notes": ["The parameters are for atoms at rest. Velocities are for the γ ray of 23.87 keV. The splitting has the sign of eQVzz, for the excited level's tabulated quadrupole moment Q of −132 mb (Stone, IAEA, INDC(NDS)-0833, 2021).", "The isomer shift is against CaSnO₃ or SnO₂, from the density at the nucleus by a straight line that is fitted to the measured shifts of 27 sites. How well it ranks similar crystals hasn't been tested.", "Spin–orbit coupling is left out, which can move the gradients at and beside Au and Sn. In our tests it moved some heavy elements' by next to nothing, and Bi's in Bi₂Se₃ by over half.", "Where the asymmetry is near 1, the signs and Vzz's axis say little."], "values": {"sites": {"Sn": {"isomer_shift_mm_per_s": 2.33, "quadrupole_splitting_mm_per_s": -0.83, "Vzz_1e21_V_per_m2": 9.06, "asymmetry": 0.81, "Vzz_axis": "along c"}}}, "structure": {"cell": {"a": 5.613, "b": 6.979, "c": 3.875}, "sites": [["Au", "2a", 0, 0, 0], ["Sn", "4g", 0.1928, 0.3612, 0]], "relaxed_in": "r²SCAN", "starting_structure": "a calculated one from the Alexandria database"}, "ground_state": {"method": "r²SCAN", "program": "dft", "energy_above_hull_meV_per_atom": 0, "magnetic_order": "none"}, "notes_on_the_results": {"notes": ["By Löwdin's projections, Sn's valence shell holds 1.63 s and 2.57 p electrons, of which the p orbital along the axis of Vzz holds 0.80 electrons, and the two across it 0.89 each on average. These counts move charge from anions to cations, so they compare only between sites with like neighbours, and to about 0.03 electron. In our tests an imbalance of under 0.2 electron followed the gradient poorly. In a few test crystals an s electron was worth about +3.6 mm/s of shift, and a p electron −0.4."]}, "run_times": {"this_property": ["r²SCAN single point with electric field gradients (6 atoms, 2,640 k-points): 16 s on 16 vCPUs (AMD EPYC).", "r²SCAN single point with electric field gradients (6 atoms, 1,260 k-points): 28 s on 4 vCPUs (AMD EPYC).", "r²SCAN single point (6 atoms, 576 k-points): 20 s on 4 vCPUs (AMD EPYC).", "Together these used 7.5 vCPU-minutes."]}}